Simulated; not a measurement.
{"formula": "Zr3Ti3GaSb2", "space_group": "P-62m", "property": "a calculation that gave no result", "of": {"calculation": "a search for hops in a learned potential", "settings": {"ion": "Ti", "by": "vacancy"}}, "method": {"name": "a search for hops in a learned potential, for the crystal as relaxed in r²SCAN", "program": "UPET 0.3.1, and the DFT code"}, "structure": {"cell": {"a": 7.252, "c": 3.935}, "sites": [["Zr", "3f", 0.3985, 0, 0], ["Ti", "3g", 0.7678, 0, 0.5], ["Ga", "1a", 0, 0, 0], ["Sb", "2d", "1/3", "2/3", 0.5]], "relaxed_in": "r²SCAN", "starting_structure": "a calculated one from the Open Quantum Materials Database"}, "ground_state": {"method": "r²SCAN", "program": "dft", "energy_above_hull_meV_per_atom": 0, "magnetic_order": "none"}, "notes_on_the_results": {"notes": ["No barrier is given for Ti by vacancies, since the lowest path that was found between Ti's own sites needs a hop of 3.94 Å, while Ga's lie 2.59 Å from them, so that a cycle of jumps through those, which isn't tried, may be lower. So DFT had no sound path to calculate. The search ran in the learned potential PET-MAD, in a supercell of 54 atoms that repeats every 10.7 Å, with the crystal's lattice held. The vacancy and its saddles were then relaxed again in a cell of 324 atoms (17.3 Å), whose energies are given. Energies are counted from the vacancy's lowest form. The lowest hops are one of 2.92 Å along ⟨1 −1 0⟩, with its saddle at 1.80 eV; one of 3.94 Å along c, at 3.52 eV. Of 4 candidate hops, 3 were followed to a saddle, and 1 of those proved to be several hops in a row. As the potential relaxes them, without DFT, the hops that it followed to a saddle cross the crystal along c at 3.52 eV, which fails a check and may be far off. That figure doesn't count as a value. Every barrier, place, length and energy here, but the perfect crystal's, comes from structures that the learned potential relaxed and DFT didn't. Within one search, any second potential only recalculates the energies, with no atom moved, and its figures aren't given here."]}, "run_times": {"this_calculation": ["The learned potential PET-MAD, relaxations and nudged elastic bands for a vacancy's hops, then single points of the smaller cell in PET-OMat (53 atoms, at least 3 paths, minima and saddles relaxed again with 323 atoms): 1.9 h on 16 vCPUs (AMD EPYC)."]}}